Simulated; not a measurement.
{"title": "H₂(g) + Cl* → H* + HCl(g), at a surface In atom on InP(001)-2×4 with mixed dimers", "sort": "exchange with a surface group", "process": "epitaxy on InP from the vapour, or its doping, pretreatment or contamination", "equation": "H₂(g) + Cl* → H* + HCl(g)", "surface": "InP(001)-2×4 with mixed dimers: one In–P dimer on a whole layer of paired In atoms. It is clean but for the reacting site. The site is the two atoms of one dimer (In and P), of which the first bears Cl and the second H. The step takes place at the first of those two atoms. In the equation, * marks a group on the surface.", "molecules": ["hydrogen"], "series": [{"series": "exchange with a surface group, as the reaction changes (crystal: InP; face: (001)-2×4 with mixed dimers; cover of the other sites: none; other atom's group: H; at a surface In atom)", "what_changes": "the reaction", "here": "H₂(g) + Cl* → H* + HCl(g)"}, {"series": "exchange with a surface group, as the crystal changes (reaction: H₂(g) + Cl* → H* + HCl(g); face: (001)-2×4 with mixed dimers; cover of the other sites: none; other atom's group: H)", "what_changes": "the crystal", "here": "InP, at a surface In atom"}, {"series": "exchange with a surface group, as the face changes (reaction: H₂(g) + Cl* → H* + HCl(g); crystal: InP; cover of the other sites: none; other atom's group: H; at a surface In atom)", "what_changes": "the face", "here": "(001)-2×4 with mixed dimers"}], "method": {"slab": "The slab has 7 atomic layers, and was built at the bulk's r²SCAN+rVV10 lattice constants. Its lowest two layers are held, as is the underside's ending of H on three dangling bonds in four. The top's reconstruction and cover were chosen, and weren't tested against others. For this record DFT relaxed all but the 56 held atoms of the slab's 126 (In₅₀P₅₀H₂₅Cl), in a periodic cell of 16.65 by 16.65 Å at 90° (2.77 nm²) that is 30 Å high.", "dft": "Plane-wave PAW DFT in our DFT code, with a cutoff of 510 eV (around which the plane waves fade out), the single k-point (0.25, 0.25), Gaussian smearing of 0.02 eV and a dipole correction. Each gas is one molecule in a box, at the same cutoff. Structures were converged on r²SCAN+rVV10's own forces, to 0.03 eV/Å unless a doubt says otherwise, by our optimiser, in which a learned potential only chooses the next point. Each energy is then a single point with a search for lower electronic states, magnetic ones included. The values in HSE06-D3(BJ), rev-vdW-DF2, RPBE and ωB97M-V are such single points on r²SCAN+rVV10's structures, and not those methods' own minima or saddles. RPBE has no dispersion term, so can put a state that dispersion binds, as it does a large adsorbed molecule, far too high.", "search": "Paths were searched with the potential PET-MAD (PET-MAD-S 1.6, learned from r²SCAN without spin), with D3(BJ) added. From 1 choice of reacting atoms it relaxed 112 poses with the bonds half made, tried to climb from 17 of them to saddles, and drove the bonds from 26 other starts, and found 1 path. One of the lowest paths was then tried in DFT. Each saddle has a negative curvature in DFT, and was followed down on both sides. A lower path, or another reaction altogether, may exist. Any barrier between the gas and the path's start wasn't searched for in DFT.", "zero_point_terms": "They are harmonic, from the vibrations of 8 atoms at and around the reacting bonds, with all the others held. Each is for r²SCAN+rVV10's own states, and needn't suit a method whose value is between others.", "warnings": "The optimiser's points go through the program's interface for dynamics, which can warn of a trajectory's energy whenever the search jumps to an unrelated structure. A real change of electronic state at a given structure shows against its single point, and is then listed as a doubt."}, "known_errors": ["This sort of step hasn't been checked against measurements. Where 17 of our saddles' energies from the gas were set against experiments, mostly for small molecules on silicon and metals, r²SCAN+rVV10 was off by 0.38 eV on average (70% of their mean size), and too low in 16. On the same structures the error was 0.30 eV (55%) in rev-vdW-DF2, 0.28 eV (51%) in RPBE.", "In 94 random steps of this kind, a second search with two to four times the tries found a path more than 0.1 eV lower, or one with no barrier, in 6, where barriers averaged 1.0 eV. Six slower ones hadn't ended, and neither search can find a mechanism that wasn't among its routes.", "On our structures, mostly of non-metals, VASP's single points repeated 133 of r²SCAN+rVV10's barriers to 0.008 eV on average (1% of their mean size), and 159 reaction energies to 0.012 eV (1%). A finer k-mesh moved such values by under 0.01 eV on average (under 1%), and by 0.17 eV at most.", "Energies are electronic ones, extrapolated to no smearing, with no zero-point, thermal or entropy terms and no spin–orbit coupling. They hold for this slab and coverage, and the slab's size wasn't varied for this case."], "reacting_bonds": {"site_and_mechanism": "the molecule's H atom bonds to the surface group's Cl atom, and the rest of the molecule stays on the surface", "bonds_to_form": ["H128–Cl126"], "bonds_to_break": ["H127–H128"], "pairs_that_the_search_drew_together": ["H127–In2"], "bonds_free_to_break_or_stay": ["In2–Cl126"]}, "outcome": "One saddle was found on the path.", "values": [{"quantity": "barrier", "definition": "The energy of the saddle less that of the path's start.", "eV": {"r²SCAN+rVV10": 1.41, "HSE06-D3(BJ)": 1.43, "rev-vdW-DF2": 1.38, "RPBE": 1.47, "ωB97M-V": 1.6}, "agreement": "The slab's 4 methods with dispersion span 0.22 eV, or 16% of r²SCAN+rVV10's value.", "zero_point_term_to_add_eV": {"r²SCAN+rVV10": -0.01}}, {"quantity": "saddle's energy from the gas", "definition": "The energy of the saddle less that of the reactants apart. It's negative where the saddle lies below the gas's level.", "eV": {"r²SCAN+rVV10": 1.34, "HSE06-D3(BJ)": 1.33, "rev-vdW-DF2": 1.33, "RPBE": 1.5, "ωB97M-V": 1.51}, "agreement": "The slab's 4 methods with dispersion agree on the sign, and span 0.18 eV, or 13% of r²SCAN+rVV10's value. RPBE, without dispersion, has the same sign as r²SCAN+rVV10.", "zero_point_term_to_add_eV": {"r²SCAN+rVV10": 0.05}}, {"quantity": "reverse barrier", "definition": "The energy of the saddle less that of the path's end.", "eV": {"r²SCAN+rVV10": 0.34, "HSE06-D3(BJ)": 0.43, "rev-vdW-DF2": 0.35, "RPBE": 0.47, "ωB97M-V": 0.56}, "agreement": "The slab's 4 methods with dispersion span 0.22 eV, or 65% of r²SCAN+rVV10's value.", "zero_point_term_to_add_eV": {"r²SCAN+rVV10": -0.03}}, {"quantity": "largest rise", "definition": "Each method's own largest rise from one state to a later one, between the reactants and the products, among the states that it calculated. In r²SCAN+rVV10 it's from the path's start to the saddle.", "eV": {"r²SCAN+rVV10": 1.41, "HSE06-D3(BJ)": 1.43, "rev-vdW-DF2": 1.38, "RPBE": 1.5, "ωB97M-V": 1.6}, "agreement": "The slab's 4 methods with dispersion span 0.22 eV, or 16% of r²SCAN+rVV10's value.", "zero_point_term_to_add_eV": {"r²SCAN+rVV10": -0.01}}, {"quantity": "adsorption energy", "definition": "The energy of the path's start less that of the reactants apart. It's negative where the gas binds, before it reacts. Only places near the reacting sites were searched.", "eV": {"r²SCAN+rVV10": -0.07, "HSE06-D3(BJ)": -0.09, "rev-vdW-DF2": -0.06, "RPBE": 0.03, "ωB97M-V": -0.09}, "agreement": "The slab's 4 methods with dispersion agree on the sign, and span 0.03 eV.", "zero_point_term_to_add_eV": {"r²SCAN+rVV10": 0.06}}, {"quantity": "reaction energy", "definition": "The energy of the products apart less that of the reactants apart. It's negative where the step releases energy. The surface after was relaxed from this path's end, and may not be in its lowest form.", "eV": {"r²SCAN+rVV10": 1.24, "HSE06-D3(BJ)": 1.19, "rev-vdW-DF2": 1.19, "RPBE": 1.1, "ωB97M-V": 1.15}, "agreement": "The slab's 4 methods with dispersion agree on the sign, and span 0.09 eV, or 7% of r²SCAN+rVV10's value. RPBE, without dispersion, has the same sign as r²SCAN+rVV10.", "zero_point_term_to_add_eV": {"r²SCAN+rVV10": 0.04}}, {"quantity": "reaction energy before anything leaves", "definition": "The energy of the path's end less that of the reactants apart.", "eV": {"r²SCAN+rVV10": 1.0, "HSE06-D3(BJ)": 0.91, "rev-vdW-DF2": 0.97, "RPBE": 1.03, "ωB97M-V": 0.95}, "agreement": "The slab's 4 methods with dispersion agree on the sign, and span 0.09 eV, or 9% of r²SCAN+rVV10's value. RPBE, without dispersion, has the same sign as r²SCAN+rVV10.", "zero_point_term_to_add_eV": {"r²SCAN+rVV10": 0.08}}, {"quantity": "desorption energy of what leaves", "definition": "The energy of the products apart less that of the path's end. It includes the surface's relaxation afterwards, and no barrier to it was searched for.", "eV": {"r²SCAN+rVV10": 0.24, "HSE06-D3(BJ)": 0.28, "rev-vdW-DF2": 0.22, "RPBE": 0.07, "ωB97M-V": 0.21}, "agreement": "The slab's 4 methods with dispersion agree on the sign, and span 0.07 eV, or 29% of r²SCAN+rVV10's value. RPBE, without dispersion, has the same sign as r²SCAN+rVV10.", "zero_point_term_to_add_eV": {"r²SCAN+rVV10": -0.03}}], "rate_constants": {"about": "log₁₀ of rates in s⁻¹ over one saddle at one site, by harmonic transition-state theory. Each takes its method's energies, and r²SCAN+rVV10's quantum vibrations of the atoms that the zero-point terms cover, with those under 50 cm⁻¹ raised to that. The spread is that of the methods with dispersion. It isn't the whole error, since tunnelling, other paths, anharmonic motion and the other atoms' entropy are left out. None is given where a barrier is too low for the theory, or from a molecule that the method binds by under 3kT. They haven't been checked against measurements, and aren't rates of growth or etching.", "tables": [{"of": "From the gas over the saddle. It's for a free site and an ideal gas at 1 Torr, and holds while adsorbed molecules mostly desorb again. None is given where they would mostly fill the site.", "rates": [{"celsius": 400, "log10_per_second": {"r²SCAN+rVV10": -5.9, "HSE06-D3(BJ)": -5.9, "rev-vdW-DF2": -5.8, "RPBE": -7.1, "ωB97M-V": -7.2}, "spread_in_decades": 1.4}, {"celsius": 550, "log10_per_second": {"r²SCAN+rVV10": -4.1, "HSE06-D3(BJ)": -4.0, "rev-vdW-DF2": -4.0, "RPBE": -5.1, "ωB97M-V": -5.1}, "spread_in_decades": 1.1}, {"celsius": 700, "log10_per_second": {"r²SCAN+rVV10": -2.8, "HSE06-D3(BJ)": -2.8, "rev-vdW-DF2": -2.7, "RPBE": -3.6, "ωB97M-V": -3.7}, "spread_in_decades": 1.0}]}, {"of": "Backwards from the path's end over the saddle. The molecule can desorb instead, so this doesn't rank gases by how readily they react.", "rates": [{"celsius": 400, "log10_per_second": {"r²SCAN+rVV10": 10.1, "HSE06-D3(BJ)": 9.5, "rev-vdW-DF2": 10.0, "RPBE": null, "ωB97M-V": null}}, {"celsius": 550, "log10_per_second": {"r²SCAN+rVV10": null, "HSE06-D3(BJ)": 10.0, "rev-vdW-DF2": null, "RPBE": null, "ωB97M-V": null}}]}]}, "states": {"about": "All of these are r²SCAN+rVV10's, unless a key names another method. An atom's number is its place in the cell, and a bonded neighbour is any atom within about 1.3 times the sum of the covalent radii, which at a saddle can be a mere contact. Energies count from the surface before the step, with any arriving gas far away. An imaginary wavenumber is from DFT's curvature along a direction that the optimiser's model gave, so its size is a lower limit. Stiff vibrations are the harmonic ones above 1300 cm⁻¹, of the atoms around the reacting bonds alone. A slab's gap and edges are those of the whole thin slab at its k-points, surface states and underside included, so they aren't the material's own. Those points omit Γ, so they can overstate even the slab's gap, and serve only to compare states. Where a molecule has no bound empty level, its LUMO is a state of its box. The dipole is the whole cell's, and is positive where its positive end is on top.", "in_order": [{"state": "the surface before the step", "is": "a minimum", "lengths_Å": {"In2–Cl126": 2.38}, "stiff_vibrations_per_cm": [2405], "bonded_neighbours_Å": {"In2": "Cl126 2.38, P3 2.71, In11 2.83, In10 2.83", "Cl126": "In2 2.38"}, "bader_charges_e": {"In2": 0.73, "Cl126": -0.65}, "gap_eV": {"r²SCAN+rVV10": 1.33, "HSE06-D3(BJ)": 1.67}, "band_edges_from_the_vacuum_eV": {"r²SCAN+rVV10": {"highest_filled": -5.05, "lowest_empty": -3.72}, "HSE06-D3(BJ)": {"highest_filled": -5.17, "lowest_empty": -3.5}}, "dipole_e_Å": -0.35}, {"state": "the arriving gas", "is": "a molecule of H₂", "lengths_Å": {"H127–H128": 0.74}, "stiff_vibrations_per_cm": [4431], "bonded_neighbours_Å": {"H127": "H128 0.74", "H128": "H127 0.74"}, "bader_charges_e": {"H127": 0.0, "H128": 0.0}, "homo_lumo_gap_eV": {"r²SCAN+rVV10": 10.91, "HSE06-D3(BJ)": 11.48}}, {"state": "the path's start", "is": "a minimum", "energy_eV": -0.07, "lengths_Å": {"H128–Cl126": 3.1, "H127–H128": 0.75, "H127–In2": 3.93, "In2–Cl126": 2.39}, "stiff_vibrations_per_cm": [2406, 4359], "bonded_neighbours_Å": {"In2": "Cl126 2.39, P3 2.71, In11 2.82, In10 2.83", "Cl126": "In2 2.39", "H127": "H128 0.75", "H128": "H127 0.75"}, "bader_charges_e": {"In2": 0.73, "Cl126": -0.65, "H127": -0.04, "H128": 0.02, "sum over the atoms from the gas": -0.02}, "gap_eV": {"r²SCAN+rVV10": 1.34, "HSE06-D3(BJ)": 1.68}, "dipole_e_Å": -0.34}, {"state": "the saddle", "is": "a saddle", "energy_eV": 1.34, "lengths_Å": {"H128–Cl126": 1.65, "H127–H128": 0.95, "H127–In2": 1.95, "In2–Cl126": 2.97}, "angles_deg": {"H127–H128–Cl126": 165, "In2–Cl126–H128": 46}, "imaginary_wavenumber_per_cm": 569, "stiff_vibrations_per_cm": [1378, 1802, 2392], "bonded_neighbours_Å": {"In2": "H127 1.95, H128 2.17, In11 2.80, In10 2.80, P3 2.82, Cl126 2.97", "Cl126": "H128 1.65, In2 2.97", "H127": "H128 0.95, In2 1.95", "H128": "H127 0.95, Cl126 1.65, In2 2.17"}, "bader_charges_e": {"In2": 0.66, "Cl126": -0.64, "H127": -0.32, "H128": 0.27}, "gap_eV": {"r²SCAN+rVV10": 1.35, "HSE06-D3(BJ)": 1.69}, "dipole_e_Å": -0.25}, {"state": "the path's end", "is": "a minimum", "energy_eV": 1.0, "lengths_Å": {"H128–Cl126": 1.31, "H127–H128": 1.69, "H127–In2": 1.76, "In2–Cl126": 3.95}, "stiff_vibrations_per_cm": [1630, 2398, 2522], "bonded_neighbours_Å": {"In2": "H127 1.76, P3 2.69, In11 2.81, In10 2.82", "Cl126": "H128 1.31", "H127": "In2 1.76", "H128": "Cl126 1.31"}, "bader_charges_e": {"In2": 0.58, "Cl126": -0.39, "H127": -0.38, "H128": 0.32}, "gap_eV": {"r²SCAN+rVV10": 1.35, "HSE06-D3(BJ)": 1.69}, "dipole_e_Å": -0.05}, {"state": "the surface after the step", "is": "a minimum", "lengths_Å": {"H127–In2": 1.73}, "stiff_vibrations_per_cm": [1745, 2396], "bonded_neighbours_Å": {"In2": "H127 1.73, P3 2.71, In11 2.82, In10 2.83", "H127": "In2 1.73"}, "bader_charges_e": {"In2": 0.58, "H127": -0.35}, "gap_eV": {"r²SCAN+rVV10": 1.35, "HSE06-D3(BJ)": 1.69}, "band_edges_from_the_vacuum_eV": {"r²SCAN+rVV10": {"highest_filled": -4.73, "lowest_empty": -3.38}, "HSE06-D3(BJ)": {"highest_filled": -4.85, "lowest_empty": -3.16}}, "dipole_e_Å": 0.18}, {"state": "the leaving gas", "is": "a molecule of HCl", "lengths_Å": {"H128–Cl126": 1.28}, "stiff_vibrations_per_cm": [2968], "bonded_neighbours_Å": {"Cl126": "H128 1.28", "H128": "Cl126 1.28"}, "bader_charges_e": {"Cl126": -0.29, "H128": 0.29}, "homo_lumo_gap_eV": {"r²SCAN+rVV10": 7.77, "HSE06-D3(BJ)": 8.29}}]}, "structures": {"about": "Positions in Å of the reacting groups and the atoms that hold them, with the vacuum along +z. The slab is periodic in its plane, so two bonded atoms may be printed a cell apart. The minima and saddles are r²SCAN+rVV10's.", "the path's start": "In2 8.40 7.08 15.98; P3 8.39 9.75 15.51; In10 6.15 6.27 14.47; In11 10.65 6.31 14.46; Cl126 8.38 7.07 18.37; H127 5.21 8.94 17.33; H128 5.79 8.62 17.66", "the saddle": "In2 8.39 6.94 15.92; P3 8.39 9.74 15.53; In10 6.10 6.28 14.45; In11 10.69 6.32 14.44; Cl126 8.42 4.71 17.88; H127 8.40 7.29 17.83; H128 8.41 6.35 18.00", "the path's end": "In2 8.39 7.08 16.03; P3 8.39 9.73 15.52; In10 6.19 6.29 14.46; In11 10.57 6.31 14.44; Cl126 10.85 5.14 18.43; H127 8.55 6.96 17.78; H128 9.85 5.95 18.17"}, "run_times": ["relaxations with the learned potential PET-MAD and D3(BJ) (126 atoms): 36 s on 8 vCPUs (AMD EPYC).", "search for the step's paths with the learned potential PET-MAD and D3(BJ) (128 atoms): 1,713 s on 16 vCPUs (AMD EPYC).", "r²SCAN+rVV10 relaxation in our DFT code, with the learned potential PET-MAD choosing the steps, 5 runs (126 to 128 atoms): 80 to 560 s each on 16 vCPUs (AMD EPYC, Intel Xeon, Intel Xeon 6975P-C).", "r²SCAN+rVV10 single point in our DFT code, with a search for lower electronic states, 8 runs (126 to 128 atoms): 233 to 634 s each on 16 vCPUs (AMD EPYC, Intel Xeon).", "r²SCAN+rVV10 relaxation of a molecule in our DFT code, with the learned potential PET-MAD choosing the steps, 2 runs (2 atoms): 15 to 21 s each on 8 vCPUs (AMD EPYC, Intel Xeon).", "r²SCAN+rVV10 single point of a molecule in our DFT code, with a search for lower electronic states, 2 runs (2 atoms): 18 to 25 s each on 8 vCPUs (AMD EPYC, Intel Xeon).", "r²SCAN+rVV10 search for saddles and their ends in our DFT code, with the learned potential PET-MAD choosing the steps (128 atoms): 1,824 s on 16 vCPUs (Intel Xeon 6975P-C).", "rev-vdW-DF2 single point of a molecule in our DFT code, with a search for lower electronic states, 2 runs (2 atoms): 9 to 34 s each on 8 vCPUs (AMD EPYC, Intel Xeon).", "RPBE single point of a molecule in our DFT code, with a search for lower electronic states, 2 runs (2 atoms): 6 to 17 s each on 8 vCPUs (AMD EPYC, Intel Xeon).", "HSE06-D3(BJ) single point of a molecule in our DFT code, with a search for lower electronic states, 2 runs (2 atoms): 9 to 36 s each on 8 vCPUs (AMD EPYC, Intel Xeon).", "ωB97M-V single point of a molecule in our DFT code, with a search for lower electronic states, 2 runs (2 atoms): 22 to 90 s each on 8 vCPUs (AMD EPYC, Intel Xeon).", "rev-vdW-DF2 single point in our DFT code, with a search for lower electronic states (126 atoms): 107 s on 16 vCPUs (AMD EPYC).", "RPBE single point in our DFT code, with a search for lower electronic states (126 atoms): 185 s on 16 vCPUs (Intel Xeon).", "a run of our DFT code that needed more memory, 4 runs (126 atoms): 536 to 1,689 s each on 16 vCPUs (AMD EPYC, Intel Xeon).", "HSE06-D3(BJ) single point in our DFT code, with a search for lower electronic states (126 atoms): 1,309 s on 32 vCPUs (AMD EPYC 9755).", "ωB97M-V single point in our DFT code, with a search for lower electronic states (126 atoms): 4,100 s on 32 vCPUs (Intel Xeon).", "rev-vdW-DF2 single points on 4 structures in our DFT code, with a search for lower electronic states (128 atoms): 1,535 s on 16 vCPUs (Intel Xeon).", "RPBE single points on 4 structures in our DFT code, with a search for lower electronic states (128 atoms): 721 s on 16 vCPUs (Intel Xeon).", "HSE06-D3(BJ) single points on 4 structures in our DFT code, with a search for lower electronic states (128 atoms): 5,493 s on 32 vCPUs (AMD EPYC 9755).", "ωB97M-V single points on 4 structures in our DFT code, with a search for lower electronic states (128 atoms): 10,885 s on 32 vCPUs (AMD EPYC).", "r²SCAN+rVV10 force constants by finite differences in our DFT code, 5 runs (126 to 128 atoms): 1,118 to 2,290 s each on 16 vCPUs (AMD EPYC, Intel Xeon).", "r²SCAN+rVV10 force constants by finite differences in our DFT code, 2 runs (2 atoms): 22 to 71 s each on 8 vCPUs (AMD EPYC, Intel Xeon)."]}